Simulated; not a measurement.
{"formula": "Be2GeSiAs4", "space_group": "I-4", "property": "vacancy", "of": {"defect": "Si vacancy", "ends_as": "As on Si's site beside a vacancy of As", "charge": 0}, "method": {"name": "r²SCAN supercell, relaxed in a fixed cell", "program": "dft", "known_error": "In 25 pure metals the vacancy's energy was 0.3 eV from the measured one on average and up to 1.1 eV off, and five vacancies other than O's in compounds with a gap were 0.2 to 1.1 eV too low; no alloy or metallic compound was checked, and of magnetic compounds only two oxides, whose O vacancies were 0.3 and 0.9 eV too high."}, "notes": ["It is in a supercell of 64 atoms that repeats every 10.7 Å.", "In the compound the chemical potential of Si is at most its element's, and wherever it is lower, the vacancy costs less by as much.", "Only the neutral defect was calculated, though in a crystal with a gap a charged one may cost less."], "caution": "Some of these results are doubtful; see the notes after them.", "values": {"formation_energy_with_its_atom_put_in_its_element_eV": 2.54, "element_as": "Si (space group Fd-3m)", "change_of_net_moment_muB": 0.0}, "structure": {"cell": {"a": 5.367, "c": 10.745}, "sites": [["Be", "2a", 0, 0, 0], ["Be", "2c", 0, 0.5, 0.25], ["Ge", "2b", 0, 0, 0.5], ["Si", "2d", 0, 0.5, 0.75], ["As", "8g", 0.2274, 0.2441, 0.1273]], "relaxed_in": "r²SCAN", "starting_structure": "a calculated one from the Open Quantum Materials Database"}, "ground_state": {"method": "r²SCAN", "program": "dft", "energy_above_hull_meV_per_atom": 0, "magnetic_order": "none"}, "notes_on_the_results": {"notes": ["With no atom moved, it would take 4.02 eV in a run without spin, and perhaps far less with spin.", "Relaxing moves the nearest atoms: 4 As by between 2.13 Å inwards and 0.06 Å outwards. One As atom moves into the empty site and leaves its own, so the defect is an antisite beside a vacancy of As. The distances that shorten by 0.4 Å or more, to under 3.6 Å, are 3 As–As from 3.86 to 2.47 Å.", "The crystal's gap in r²SCAN is 0.87 eV, and the vacancy leaves no level deep in it, and no free electrons or holes.", "A learned potential (PET-OMat) gave DFT its first guess. It also pushed the atoms around this vacancy to look for other minima, and the lowest that it reached in that way led DFT to the form that counts. Such a search can miss a still lower one. Five further starting structures for DFT had a new bond or two between the vacancy's anions, or one anion moved into the empty site. Those gave no clearly lower form. Also relaxed: the same site from its first guess, 1.30 eV higher (its largest move is As's 0.07 Å).", "The remaining notes are on the crystal's structure and ground state.", "At its size, the gap in r²SCAN is typically 20 to 40% too narrow, by our tests, and can be under half the real one."]}, "run_times": {"this_property": ["The learned potential PET-OMat, relaxations of a supercell with a vacancy (63 atoms, 1 defect position): 32 s on 16 vCPUs (AMD EPYC).", "r²SCAN relaxation in a fixed cell, 13 runs (16 k-points): from 33 s (63 atoms, 5 steps) to 2.1 min (63 atoms, spin-polarised, 4 steps) on 16 vCPUs (AMD EPYC), summing to 15 min.", "r²SCAN single point, 26 runs (63 atoms): from 15 s (16 k-points) to 3.0 min (16 k-points, spin-polarised) on 16 vCPUs (AMD EPYC), summing to 30 min.", "r²SCAN single point, 2 runs (8 atoms): 8 s (128 k-points) and 11 s (256 k-points) on 4 vCPUs (AMD EPYC).", "Together these used 12 vCPU-hours.", "Its runs, timed or not, include those on the perfect crystal, but not any shared ones behind its element's energy."]}}